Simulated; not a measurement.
{"formula": "CaAu2Bi2", "space_group": "P2_1/m", "property": "relaxed structure and formation energy", "method": {"name": "r²SCAN+rVV10", "program": "dft"}, "notes": ["The values with spin–orbit coupling rest on a further run, with no atom moved. All the others leave it out. In our tests on four compounds of Pb, formation energies lay 0.12 eV per atom below measured enthalpies on average without the coupling, and 0.03 below with it.", "The hull is built from a list of measured and predicted phases of these elements, in the same method. Most of those were relaxed by a learned potential and then loosely by DFT, which in a few left the potential's cell as it was.", "In our tests the cohesive energies of 22 transition metals missed by 0.4 eV per atom on average, and a compound carries its elements' errors in proportion.", "Without spin–orbit coupling, which lowers free atoms of Tl, Pb, Bi and Po, the cohesive energy is too high.", "The states at the Fermi level are averaged over about 0.1 eV.", "A label such as Au1 counts that element's sites, in the structure's order.", "The formation energy is relative to fcc Ca, fcc Au and rhombohedral Bi.", "Our list of phases has no other structure of this formula, so none was compared."], "caution": "Some of these results are doubtful; see the notes after them.", "structure": {"cell": {"a": 4.945, "b": 4.69, "c": 11.527, "beta": 91.22}, "sites": [["Ca", "2e", 0.2142, 0.25, 0.2813], ["Au", "2e", 0.0438, 0.25, 0.8398], ["Au", "2e", 0.8441, 0.25, 0.4785], ["Bi", "2e", 0.3389, 0.25, 0.6385], ["Bi", "2e", 0.7091, 0.25, 1.0276]], "relaxed_in": "r²SCAN+rVV10", "before_relaxation": {"source": "a calculated one from the Alexandria database", "space_group": "P2_1/m", "cell": {"a": 5.289, "b": 4.706, "c": 11.343, "beta": 99.94}, "sites": [["Ca", "2e", 0.1229, 0.25, 0.2925], ["Au", "2e", 0.1728, 0.25, 0.856], ["Au", "2e", 0.8276, 0.25, 0.4949], ["Bi", "2e", 0.3808, 0.25, 0.6404], ["Bi", "2e", 0.7426, 0.25, 0.9826]]}}, "values": {"formation_energy_eV_per_atom": -0.392, "energy_above_hull_meV_per_atom": 92, "cohesive_energy_eV_per_atom": 3.38, "band_gap_eV": 0.0, "states_at_fermi_level_per_eV_per_atom": 0.2, "unenhanced_sommerfeld_coefficient_mJ_per_K2_per_mol_of_atoms": 0.47, "density_g_per_cm3": 10.59, "volume_Å3_per_atom": 26.72, "magnetic_order": "none", "formation_energy_with_spin_orbit_eV_per_atom": -0.366, "band_gap_with_spin_orbit_eV": 0.0, "states_at_fermi_level_with_spin_orbit_per_eV_per_atom": 0.21, "dimensions_of_bonding": 3, "is_polar": false, "nearest_neighbours_Å": {"Au–Bi": 2.75, "Ca–Au": 2.95}, "neighbours": {"Ca": "5 Au (1 at 2.95, 2 at 3.00 and 2 at 3.64 Å) and 2 Bi at 3.34 Å [3 more Bi at 3.73 to 3.81 Å]", "Au1": "4 Bi (1 at 2.75, 1 at 2.77 and 2 at 3.04 Å) and 2 Ca at 3.00 Å", "Au2": "4 Bi (2 at 2.84, 1 at 3.03 and 1 at 3.14 Å), 2 Au at 2.84 Å and 3 Ca (1 at 2.95 and 2 at 3.64 Å)", "Bi1": "5 Au at 2.77 to 3.14 Å and 2 Ca at 3.34 Å [2 more Ca at 3.73 Å]", "Bi2": "3 Au (1 at 2.75 and 2 at 3.04 Å) and 2 Bi at 3.18 Å"}, "lowest_mixture_of_other_formulas": [{"formula": "CaAuBi", "space_group": "F-43m", "share_of_atoms": 0.4, "formation_energy_eV_per_atom": -0.794, "structure_is_from": "the Materials Project"}, {"formula": "CaAu4Bi", "space_group": "F-43m", "share_of_atoms": 0.4, "formation_energy_eV_per_atom": -0.417, "structure_is_from": "the Materials Project"}, {"formula": "Bi", "share_of_atoms": 0.2}], "energy_above_that_mixture_meV_per_atom": 92}, "notes_on_the_results": {"notes": ["DFT reaches this structure both by itself and after a learned potential has taken the relaxation's first steps. No distortion of lower symmetry was looked for, except any that an order of spins or orbitals brings, so the crystal may be unstable against one.", "The crystal's relaxation moved far from the starting structure.", "No lower state came from starting with parallel spins.", "Its electrons could fill whole bands, but these overlap the next by at least 1.31 eV."], "on_the_method": {"known_error": "On compounds with a large volume per atom in our tests, it missed measured formation enthalpies by 0.06 eV per atom and volumes by 1.7% on average. Its competing phases and elements may have used any of our builds. Put on one zero, their energies agreed within 0.13 meV per atom in nine of ten, but about one magnetic run in fifty ended in another state."}}, "run_times": {"relaxation_and_ground_state": ["The learned potential PET-MAD, first guess at the structure, which DFT may not use (10 atoms): 10 s on 4 vCPUs (AMD EPYC).", "r²SCAN+rVV10 single point, 3 runs (10 atoms): from 13 s (120 k-points, light settings) to 16 s (40 k-points, spin-polarised) on 4 vCPUs (AMD EPYC), summing to 43 s.", "r²SCAN+rVV10 single point, 3 runs (10 atoms): from 9 s (120 k-points, spin-polarised, light settings) to 13 s (336 k-points) on 16 vCPUs (AMD EPYC), summing to 32 s.", "r²SCAN+rVV10 relaxation, 6 runs (10 atoms): from 13 s (60 k-points, 6 steps) to 41 s (140 k-points, 16 steps) on 16 vCPUs, summing to 2.3 min.", "r²SCAN+rVV10 single point with band energies (10 atoms, 168 k-points, bands at 244 k-points): 13 s on 16 vCPUs (AMD EPYC).", "r²SCAN+rVV10 single point with density of states (10 atoms, 72 k-points, 576-point k-mesh for the density of states): 14 s on 16 vCPUs (AMD EPYC).", "r²SCAN+rVV10+SOC single point with density of states (10 atoms, 72 k-points, 576-point k-mesh for the density of states): 51 s on 16 vCPUs (AMD EPYC).", "Together these used 70 vCPU-minutes."]}}